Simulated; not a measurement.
{"formula": "SnSiSe3", "space_group": "P2_1/c", "property": "one free layer's structure and bands, and the energy to peel it off the crystal", "method": {"name": "r²SCAN+rVV10, with HSE06 for the gap that is marked so", "program": "dft", "known_error": "In our tests its exfoliation energies lay within the wide scatter of measurements for three crystals and 35% under the one measurement for a fourth, the gaps of 11 monolayers were on average a fifth narrower than tunnelling spectra give on a substrate (which itself narrows them), and the ionisation energies of three dichalcogenides were within 0.15 eV of the usual values on a substrate, so that with the narrow gaps their affinities came out 0.4 to 0.6 eV too large, while wide-gap BN's ionisation energy was 1.5 eV too small. Those tests were all without HSE06."}, "notes": ["The layer's other figures leave out spin–orbit coupling.", "The layer was relaxed with about 14 Å of vacuum between its images, keeping its symmetry, and wasn't tested for distortions or unstable vibrations. Its cell is converged to about 0.3% by its stress, with any steps made between relaxations in fixed cells.", "The space group and the ground state are the bulk crystal's, as are the sizes of the errors in the later notes, though their warnings about the method hold for the layer too.", "The remaining notes are on the crystal's structure and ground state.", "The gap in r²SCAN+rVV10 is typically 20 to 30% too narrow, by our tests."], "caution": "Some of these results are doubtful; see the notes after them.", "values": {"exfoliation_energy_meV_per_Å2": 19.2, "exfoliation_energy_meV_per_atom": 73, "layer_band_gap_eV": 2.13, "layer_gap_is_direct": true, "layer_valence_top_at": "Γ", "layer_conduction_bottom_at": "Γ", "layer_band_gap_hse06_eV": 2.5, "layer_band_gap_with_spin_orbit_eV": 2.09, "layer_ionisation_energy_eV": 5.59, "layer_electron_affinity_eV": 3.45, "layer_magnetic_order": "none", "layer_thickness_between_outermost_nuclei_Å": 7.41, "layer_strain_when_freed_percent": {"least": -0.3, "greatest": 1.5}, "layer_spacing_in_the_crystal_Å": 7.22, "shortest_contact_between_layers_Å": 3.74}, "structure": {"free_layer": {"layer_group_in_its_standard_setting": "p2_1/b11", "cell": {"a": 6.983, "b": 11.053, "gamma": 90.0}, "columns": ["element", "x", "y", "height_Å"], "atoms": [["Sn", 0.2457, 0.4435, -0.954], ["Sn", 0.7457, 0.0565, -0.954], ["Sn", 0.2543, 0.9435, 0.954], ["Sn", 0.7543, 0.5565, 0.954], ["Si", 0.3916, 0.7798, -2.265], ["Si", 0.8916, 0.7202, -2.265], ["Si", 0.1084, 0.2798, 2.265], ["Si", 0.6084, 0.2202, 2.265], ["Se", 0.1479, 0.7307, -3.703], ["Se", 0.6479, 0.7693, -3.703], ["Se", 0.3576, 0.9773, -1.639], ["Se", 0.8576, 0.5227, -1.639], ["Se", 0.3878, 0.6715, -0.355], ["Se", 0.8878, 0.8285, -0.355], ["Se", 0.1122, 0.1715, 0.355], ["Se", 0.6122, 0.3285, 0.355], ["Se", 0.1424, 0.4773, 1.639], ["Se", 0.6424, 0.0227, 1.639], ["Se", 0.3521, 0.2307, 3.703], ["Se", 0.8521, 0.2693, 3.703]], "relaxed_in": "r²SCAN+rVV10"}, "bulk_crystal": {"cell": {"a": 7.502, "b": 10.893, "c": 7.007, "beta": 105.83}, "sites": [["Sn", "4e", 0.1307, 0.0617, 0.2821], ["Si", "4e", 0.3125, 0.7151, 0.4887], ["Se", "4e", 0.0481, 0.6756, 0.9072], ["Se", "4e", 0.23, 0.5156, 0.4224], ["Se", "4e", 0.5102, 0.7237, 0.8065]], "relaxed_in": "r²SCAN+rVV10", "starting_structure": "a calculated one from the Alexandria database"}}, "ground_state": {"method": "r²SCAN+rVV10", "program": "dft", "energy_above_hull_meV_per_atom": 10, "magnetic_order": "none"}, "notes_on_the_results": {"notes": ["Where the edges lie is less sure than the gap, since other valleys may come close.", "In HSE06, by the DFT code, at the same positions and without spin–orbit coupling, the layer's gap is 2.50 eV, direct or nearly so. The crystal's gap in HSE06 is 2.21 eV.", "In the DFT code's r²SCAN+rVV10, the layer's gap is 2.09 eV with spin–orbit coupling and 2.13 eV without.", "The shortest contact between the crystal's layers is Sn–Se, which may be partly a chemical bond, unlike those in the van der Waals crystals of our tests."]}, "run_times": {"this_property": ["r²SCAN+rVV10 single point, 11 runs (20 atoms): from 9 s to 14 s (both of those: 48 k-points) on 16 vCPUs, summing to 2.0 min.", "r²SCAN+rVV10 single point, 2 runs (20 atoms, cell with vacuum): 34 s (6 k-points) and 42 s (8 k-points) on 4 vCPUs (AMD EPYC).", "r²SCAN+rVV10 relaxation in a fixed cell, 4 runs (20 atoms, 12 k-points, cell with vacuum): from 25 s (5 steps) to 33 s (8 steps) on 16 vCPUs (AMD EPYC), summing to 1.9 min.", "r²SCAN+rVV10 single point with band energies, 4 runs (20 atoms, cell with vacuum): from 18 s (6 k-points, bands at 10 k-points) to 57 s (8 k-points, bands at 44 k-points) on 16 vCPUs (AMD EPYC), summing to 2.3 min.", "HSE06 single point with band energies, 2 runs (20 atoms): 28 s (20 k-points, bands at 4 k-points) and 42 s (4 k-points, bands at 1 k-point, cell with vacuum) on 32 vCPUs (AMD EPYC).", "r²SCAN+rVV10+SOC single point with band energies (20 atoms, 6 k-points, bands at 13 k-points, cell with vacuum): 63 s on 16 vCPUs (AMD EPYC).", "Together these used 2.6 vCPU-hours."]}}